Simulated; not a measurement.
{"material": "Ru2Si", "structure_type": "space group Pnma", "space_group": "Pnma (62)", "method": "Plane-wave PAW DFT, on a perfect, fully ordered crystal. r²SCAN, PBEsol and RPBE each relaxed it at 0 K within its space group, and searched its primitive cell for a lower electronic or magnetic state. Each keeps its own lattice. The main method is r²SCAN, whose lattice and moments any further method takes, with no such search. Spin–orbit coupling is left out unless it's named. The linearised Boltzmann equation was solved with harmonic phonons and their couplings from density-functional perturbation theory. It leaves out thermal expansion, anharmonicity, defects, and scattering by other electrons or by spins. A mean resistivity is that of the mean conductivity. A mean free path is the Fermi surface's ρλ over the resistivity, unless it's weighted by the current.", "lab_check": "This method missed its lab check. At room temperature the main method differed from the measured phonon-limited resistivities of 10 compounds by a factor of 1.6 on average (7 too low). Studies of one compound can differ by 70%. It differed from 16 less certain values, most of which include defects' resistance, by a factor of 1.9 on average (15 too low).", "conventional_cell_by_method": {"r²SCAN": {"a_A": 5.2649, "b_A": 4.0054, "c_A": 7.3918}, "PBEsol": {"a_A": 5.2359, "b_A": 3.9928, "c_A": 7.384}, "RPBE": {"a_A": 5.3328, "b_A": 4.0484, "c_A": 7.4769}}, "primitive_cell_in_r²SCAN": {"vectors_A": [[5.2649, 0.0, 0.0], [0.0, 4.0054, 0.0], [0.0, 0.0, 7.3918]], "fractional_sites": [["Si", 0.7996, 0.25, 0.4023], ["Si", 0.2004, 0.75, 0.5977], ["Si", 0.2996, 0.25, 0.0977], ["Si", 0.7004, 0.75, 0.9023], ["Ru", 0.014, 0.75, 0.2877], ["Ru", 0.986, 0.25, 0.7123], ["Ru", 0.514, 0.75, 0.2123], ["Ru", 0.486, 0.25, 0.7877], ["Ru", 0.3331, 0.25, 0.4346], ["Ru", 0.6669, 0.75, 0.5654], ["Ru", 0.8331, 0.25, 0.0654], ["Ru", 0.1669, 0.75, 0.9346]]}, "doubts": ["Some of these results are doubtful; see the notes after them."], "by_method": {"r²SCAN": {"resistivity_uohm_cm": {"295 K": {"along a": 57.5, "along b": 25.9, "along c": 46.3, "mean": 38.7}, "373 K": {"along a": 74.7, "along b": 33.8, "along c": 60.6, "mean": 50.4}, "673 K": {"along a": 138.0, "along b": 63.1, "along c": 115.0, "mean": 94.4}}, "at_295_K": {"mean_free_path_nm": {"along a": 2.73, "along b": 3.53, "along c": 3.09}, "current_weighted_mean_free_path_nm": {"along a": 3.2, "along b": 4.16, "along c": 3.55}}, "on_the_0_K_Fermi_surface": {"electron_phonon_coupling": 0.456, "transport_coupling": {"along a": 0.446, "along b": 0.462, "along c": 0.465}, "log_mean_phonon_meV": 19.2, "squared_plasma_energy_eV2": {"along a": 8.58, "along b": 19.8, "along c": 11.3}}}, "PBEsol": {"resistivity_uohm_cm": {"295 K": {"along a": 48.7, "along b": 24.1, "along c": 42.5, "mean": 35.1}, "373 K": {"along a": 63.5, "along b": 31.5, "along c": 55.9, "mean": 45.9}, "673 K": {"along a": 121.0, "along b": 60.2, "along c": 108.0, "mean": 87.9}}, "at_295_K": {"mean_free_path_nm": {"along a": 3.1, "along b": 3.92, "along c": 3.34}, "current_weighted_mean_free_path_nm": {"along a": 3.58, "along b": 4.58, "along c": 3.81}}, "on_the_0_K_Fermi_surface": {"electron_phonon_coupling": 0.403, "transport_coupling": {"along a": 0.395, "along b": 0.409, "along c": 0.409}, "log_mean_phonon_meV": 19.8, "squared_plasma_energy_eV2": {"along a": 8.9, "along b": 18.7, "along c": 10.8}}}, "RPBE": {"resistivity_uohm_cm": {"295 K": {"along a": 60.3, "along b": 28.7, "along c": 51.0, "mean": 42.2}, "373 K": {"along a": 78.4, "along b": 37.3, "along c": 66.7, "mean": 55.0}, "673 K": {"along a": 147.0, "along b": 70.2, "along c": 129.0, "mean": 104.0}}, "at_295_K": {"mean_free_path_nm": {"along a": 2.59, "along b": 3.28, "along c": 2.86}, "current_weighted_mean_free_path_nm": {"along a": 3.01, "along b": 3.82, "along c": 3.26}}, "on_the_0_K_Fermi_surface": {"electron_phonon_coupling": 0.438, "transport_coupling": {"along a": 0.43, "along b": 0.444, "along c": 0.446}, "log_mean_phonon_meV": 18.3, "squared_plasma_energy_eV2": {"along a": 7.92, "along b": 17.3, "along c": 9.93}}}, "r²SCAN with spin–orbit coupling": {"resistivity_uohm_cm": {"295 K": {"along a": 62.4, "along b": 26.7, "along c": 55.3, "mean": 41.9}, "373 K": {"along a": 81.1, "along b": 34.8, "along c": 72.1, "mean": 54.6}, "673 K": {"along a": 151.0, "along b": 65.7, "along c": 137.0, "mean": 103.0}}, "at_295_K": {"mean_free_path_nm": {"along a": 2.67, "along b": 3.46, "along c": 2.98}, "current_weighted_mean_free_path_nm": {"along a": 3.11, "along b": 4.07, "along c": 3.42}}, "on_the_0_K_Fermi_surface": {"electron_phonon_coupling": 0.444, "transport_coupling": {"along a": 0.437, "along b": 0.452, "along c": 0.45}, "log_mean_phonon_meV": 19.3, "squared_plasma_energy_eV2": {"along a": 7.79, "along b": 19.1, "along c": 9.05}}}}, "mean_resistivity_at_295_K": {"range_across_methods_as_percent_of_their_mean": 18.0, "over_copper's_in_the_same_functional": {"r²SCAN": 23.3, "PBEsol": 21.6, "RPBE": 22.6, "r²SCAN with spin–orbit coupling": 25.3}}, "convergence_in_r²SCAN_at_295_K": {"meshes": {"electrons": [12, 16, 8], "phonons": [3, 4, 2], "scattering": [12, 16, 8]}, "compared_with": "only a scattering mesh of half the divisions", "largest_change_of_the_resistivity_along_an_axis_percent": 0.4}, "notes_on_the_results": {"doubts": ["By 673 K its mean free path is as short as 1.2 nm, or a few atomic spacings, where the Boltzmann equation is unreliable."]}, "run_times": ["r²SCAN relaxation of the crystal, with a search for lower electronic states, in the DFT code (12 atoms): 151 s on 16 vCPUs (AMD EPYC).", "PBEsol relaxation of the crystal, with a search for lower electronic states, in the DFT code (12 atoms): 90 s on 32 vCPUs (AMD EPYC).", "RPBE relaxation of the crystal, with a search for lower electronic states, in the DFT code (12 atoms): 108 s on 32 vCPUs (AMD EPYC).", "r²SCAN phonons and phonon-limited resistivity, in the DFT code, 2 runs (12 atoms): 2,926 to 3,361 s each on 32 vCPUs (AMD EPYC).", "PBEsol phonons and phonon-limited resistivity, in the DFT code, 2 runs (12 atoms): 1,444 to 1,557 s each on 32 vCPUs (AMD EPYC).", "RPBE phonons and phonon-limited resistivity, in the DFT code, 2 runs (12 atoms): 1,458 to 1,690 s each on 32 vCPUs (AMD EPYC).", "phonons and phonon-limited resistivity in the DFT code, with no result as it passed its time limit, 2 runs: 18,004 s each on 32 vCPUs (AMD EPYC).", "r²SCAN with spin–orbit coupling phonons and phonon-limited resistivity, in the DFT code, 2 runs (12 atoms): 751 to 828 s each on one H200."]}